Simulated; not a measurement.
{"formula": "LiCa2CuH6", "space_group": "Fm-3m", "property": "Bader charges", "method": {"name": "r²SCAN, with Bader's analysis of the density", "program": "our DFT code", "known_error": "In our tests on over 100 crystals, our DFT code's and VASP's mean charges of an element differed by 0.01 e in the median, and by about 0.3 e at most, in perchlorates, where our DFT code's match a calculation with all the electrons."}, "notes": ["A Bader charge is not an oxidation state: in a salt it's usually smaller, and in an alloy it also counts how the atoms share the space.", "Our own script averages the atoms' charges, and gives any maximum of the density on a bond between two like atoms of a non-metal or metalloid to those atoms."], "caution": "The crystal's structure or ground state is in some doubt; see the notes after the results.", "values": {"mean_charges_e": {"Li": 0.84, "Ca": 1.45, "Cu": 0.28, "H": -0.67}, "mean_basin_volumes_Å3": {"Li": 3.0, "Ca": 13.2, "Cu": 12.1, "H": 8.7}}, "structure": {"cell": {"a": 7.218}, "sites": [["Li", "4a", 0, 0, 0], ["Ca", "8c", 0.25, 0.25, 0.25], ["Cu", "4b", 0.5, 0.5, 0.5], ["H", "24e", 0.2548, 0, 0]], "relaxed_in": "r²SCAN", "starting_structure": "a calculated one from the Open Quantum Materials Database"}, "ground_state": {"method": "r²SCAN", "program": "our DFT code", "energy_above_hull_meV_per_atom": 48, "magnetic_order": "none"}, "notes_on_the_results": {"notes": ["The remaining notes are on the crystal's structure and ground state.", "In r²SCAN, a gap as narrow as this crystal's is often half the real one, or less."]}, "run_times": {"this_property": ["Our DFT code, r²SCAN single point with Bader charges (10 atoms, 432 k-points): 4 s on 4 vCPUs (Intel Xeon)."]}}